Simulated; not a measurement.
{"property": "adsorption energy", "adsorbate": "Hhfac", "adsorbate_name": "hexafluoroacetylacetone (enol)", "adsorbate_formula": "C5H2F6O2", "surface": "bare C54-TiSi₂(001)", "series": ["Adsorption of the β-diketones on bare C54-TiSi₂(001), changing the end groups", "Adsorption of Hhfac on bare silicides and aluminides, changing the compound"], "definition": "The energy of the slab with one adsorbate, less those of the relaxed clean slab and the free adsorbate, so that a negative one means binding. It has no zero-point, thermal or spin–orbit term.", "method": "Plane-wave PAW DFT, with a dipole correction and Gaussian smearing of 0.2 eV, extrapolated to none. r²SCAN+rVV10 relaxed the slabs at a cutoff of 570 eV with a shifted 2×2 mesh, and their energies are single points with a Γ-centred 3×3 mesh. rev-vdW-DF2, vdW-DF2 and optB88-vdW each relaxed the lowest structure and its references again, with no search of its own (so a looser form may be lower in it) and with the slab scaled to its own lattice, at 510 eV (570 for vdW-DF2 and optB88-vdW). The free adsorbate is in a box, at Γ with 0.01 eV of smearing, relaxed from a conformer that the learned potential OrbMol chose. The DFT code's cutoffs are the middle of a smooth edge, and its single points have its search for lower electronic states. The slab's runs have no spin.", "slab": "The slab was cut from the bulk crystal, with 4 atomic layers. The lowest 2 are held at the bulk's places. Its cell has 32 Ti and 64 Si, and one adsorbate on one side, which is 0.64 per nm².", "search": "The learned potential PET-MAD with D3 and another learned potential proposed poses from 240 starts and 48 further moves. DFT took a few steps in 10 trials, and went on to relax 3. The search was for the whole molecule, and didn't look for its reactions, whose products may lie much lower. Starts were put in contact, so a barrier may lie between the gas and a structure here.", "known_errors": "This sort of face wasn't checked against measurements. On others r²SCAN+rVV10 mostly bound small adsorbates too strongly, with mean errors of 23% for atoms, radicals and CO on bare metals, 31% for other molecules there and 41% on bare conducting compounds. Against the RPA on its own structures, on Cu, Ru, Mo and TiN, r²SCAN+rVV10 bound molecules more strongly by 0.42 eV on average (44%, in 38 cases), and atoms and radicals by 0.45 eV (12%, in 17). rev-vdW-DF2 did so by 21% and 13%. In 70 random cases, two searches that were at least as thorough as this one differed by over 0.05 eV in five (by up to 1.2 eV, or about 50%), and in a sixth only one of them found a minimum with the molecule whole. So a lower structure is missed in a few per cent or more. In 25 cases, 1.3 to 2 times the area moved the energy by 0.02 eV on average (1%), and 0.19 at most. On ten metallic faces two more held layers moved CO's and O's energies by 0.06 eV on average (2%), and by 0.13 at most.", "notes": ["This four-layer slab takes a slight (2×1) distortion, which is calculated and not a measured one.", "The energies here count from a higher, metastable form."], "adsorption_energy_eV": {"r²SCAN+rVV10": -3.35, "rev-vdW-DF2": -3.06, "vdW-DF2": null, "optB88-vdW": -3.25}, "why_null": {"vdW-DF2": "The slab doesn't keep its form in that functional, where atoms of the clean one moved by up to 1.0 Å."}, "agreement": "The 3 functionals agree on the sign. They span 0.29 eV, or 9% of r²SCAN+rVV10's value.", "log10_of_the_desorption_rate_per_s": {"about": "Only an estimate, which takes the binding energy for the barrier. Its prefactor of 1e16 per second is assumed, and could be off by two or three powers of ten. Each 0.1 eV of error in the energy is about another, and r²SCAN+rVV10 mostly binds too strongly, so the true rate is probably higher, and may lie outside the range. A reaction may come first.", "150 °C": {"r²SCAN+rVV10": -24, "range_over_the_functionals": [-24, -20]}, "300 °C": {"r²SCAN+rVV10": -13, "range_over_the_functionals": [-13, -11]}}, "in_r²SCAN+rVV10": {"geometry": {"about": "A bond here is a distance within 0.4 Å of the sum of two covalent radii, or 0.3 Å with H.", "binding": "2 of its O are each bonded to 1 Ti of the surface; 1 of its F is bonded to 1 Ti of the surface; 1 of its C is bonded to 1 Si of the surface.", "bonds_to_the_surface": {"adsorbate O (which had bonds to 1 C) to surface Ti": {"ang": [1.91], "bond_index_ICOBI": [0.64]}, "adsorbate O (which had bonds to 1 C and 1 H) to surface Ti": {"ang": [2.22], "bond_index_ICOBI": [0.26]}, "adsorbate F (which had bonds to 1 C) to surface Ti": {"ang": [2.26], "bond_index_ICOBI": [0.16]}, "adsorbate C (which had bonds to 2 C and 1 O) to surface Si": {"ang": [2.05], "bond_index_ICOBI": [0.63]}}, "height_of_its_lowest_O_over_the_outermost_Si_and_Ti_ang": 2.02, "its_most_changed_bonds_free_and_adsorbed_ang": {"C–O": [[1.307, 1.467], [1.233, 1.305]], "C–C": [[1.363, 1.488], [1.428, 1.346], [1.541, 1.517], [1.518, 1.518]], "C–F": [[1.338, 1.411], [1.324, 1.352], [1.337, 1.323], [1.345, 1.341]]}, "largest_move_in_the_slab_but_for_H_ang": {"Si": 0.3}, "shortest_distance_to_its_periodic_images_ang": 7.12}, "parts_of_the_energy_eV": {"straining_the_slab": 0.36, "straining_the_adsorbate": 4.21, "joining_the_two_in_those_shapes": -7.92}, "rVV10's_term_within_the_whole_eV": -0.59, "bader_charges_e": {"net_on_the_adsorbate's_atoms": -1.49, "at_its_closest_bonds_before_and_after": {"adsorbate O (which had bonds to 1 C)": [-1.15, -1.24], "adsorbate O (which had bonds to 1 C and 1 H)": [-1.16, -1.17], "adsorbate F (which had bonds to 1 C)": [-0.66, -0.69], "surface Ti": [1.23, 1.45]}}, "dipole_of_the_free_adsorbate_debye": 0.79, "work_function_clean_and_covered_eV": [3.84, 3.93], "d_band_centre_of_the_clean_site_from_the_fermi_level_eV": {"Ti": 0.96}, "other_relaxed_structures": [{"binding": "2 of its O are each bonded to 1 Ti of the surface; 1 of its F is bonded to 1 Ti of the surface; 1 of its C is bonded to 1 Si of the surface. Within the slab 1 Si–Si bond opened.", "closest_bonds": ["adsorbate O (which had bonds to 1 C) to surface Ti, 1.91 Å", "adsorbate O (which had bonds to 1 C and 1 H) to surface Ti, 2.25 Å"], "energy_from_the_same_zero_eV": -3.25}, {"binding": "1 of its O is bonded to 1 Ti of the surface; 1 of its F is bonded to 1 Ti of the surface; 1 of its C is bonded to 1 Si of the surface; 1 of its O is bonded to 1 Si of the surface.", "closest_bonds": ["adsorbate O (which had bonds to 1 C) to surface Ti, 1.94 Å", "adsorbate F (which had bonds to 1 C) to surface Ti, 2.22 Å"], "energy_from_the_same_zero_eV": -2.88}], "structure": {"about": "In Å, from the slab's nearest atom, with z along the outward normal.", "cell_ang": [[12.547, 0.0, 0.0], [-1.763, 12.492, 0.0], [0.0, 0.0, 27.0]], "adsorbate": ["O -0.16 0.03 1.91", "C -1.07 0.38 2.78", "C -1.69 1.57 2.87", "C -1.40 2.76 2.03", "O -2.64 3.54 1.89", "C -0.40 3.62 2.79", "F 0.68 2.94 3.13", "F -0.91 4.20 3.89", "F 0.08 4.71 2.04", "C -1.42 -0.75 3.74", "F -2.32 -0.38 4.67", "F -1.95 -1.80 3.07", "F -0.33 -1.19 4.37", "H -2.43 1.69 3.65", "H -3.10 3.61 2.74"], "nearest_atoms_of_the_slab": ["Ti 0.00 0.00 0.00", "Si -0.92 2.44 0.06", "Ti -3.63 3.23 -0.06", "Ti 0.81 4.80 -0.10", "Si -1.89 5.54 -0.26", "Si -1.79 -2.13 -0.21", "Si -2.85 0.72 -0.19", "Si -0.03 7.45 -0.10", "Si 1.60 2.33 -0.17", "Si -4.44 5.71 -0.17", "Si 0.86 -2.66 -0.11", "Si 2.74 -0.63 -0.18"]}}, "as_the_other_functionals_relaxed_it": {"rev-vdW-DF2": {"lattice_longer_by_percent": 0.6, "bond_from_its_O_to_Ti_ang": 1.92}, "optB88-vdW": {"lattice_longer_by_percent": 1.0, "bond_from_its_O_to_Ti_ang": 1.93}}, "orbital_levels_from_the_vacuum_eV": {"about": "An empty level within 1.2 eV of the vacuum is left out.", "r²SCAN+rVV10": {"free_adsorbate": {"highest_filled": -7.6, "lowest_empty": -3.84}}}, "runs_below": "They are those on the slab with its adsorbate, and any that ran out of memory. The references' had like inputs, and are left out with their warnings. The first steps were stopped after six on purpose, which the DFT code can call a failure.", "run_times": ["relaxations with a learned potential, and not DFT (111 atoms): 39 s on one shared H100.", "search for poses with the learned potential PET-MAD-S 1.6.0 and D3 (111 atoms): 957 s on 16 vCPUs (Intel Xeon).", "r²SCAN+rVV10 first steps from several poses in the DFT code, 3 runs (111 atoms): 632 to 997 s each on 8 vCPUs (AMD EPYC).", "r²SCAN+rVV10 relaxation, 3 runs (111 atoms): 290 to 1,082 s each on 8 vCPUs (AMD EPYC, Intel Xeon).", "r²SCAN+rVV10 single point, 3 runs (111 atoms): 255 to 674 s each on 16 vCPUs (AMD EPYC, Intel Xeon).", "rev-vdW-DF2 relaxation (111 atoms): 264 s on 8 vCPUs (AMD EPYC).", "rev-vdW-DF2 single point (111 atoms): 62 s on 16 vCPUs (AMD EPYC).", "vdW-DF2 relaxation (111 atoms): 1,105 s on 8 vCPUs (Intel Xeon).", "vdW-DF2 single point (111 atoms): 103 s on 16 vCPUs (Intel Xeon).", "optB88-vdW relaxation (111 atoms): 647 s on 8 vCPUs (AMD EPYC).", "optB88-vdW single point (111 atoms): 83 s on 16 vCPUs (AMD EPYC)."]}